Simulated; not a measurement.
{"formula": "Sr2BiPtO6", "space_group": "C2/m", "property": "orbital make-up of the electronic states", "method": {"name": "r²SCAN, with Löwdin's projections of the states", "program": "our DFT code", "known_error": "In our tests on 61 crystals, our DFT code and VASP agreed within 0.05 eV on a centre and 1 point on a share nine times in ten, but another choice of orbitals often changes a share by 10 to 60% of itself, and typically moves a centre by 0.1 eV, or by 0.3 for an early metal's d and 0.7 for a metal's p."}, "notes": ["Our DFT code projects the states on free atoms' orbitals, made orthogonal by Löwdin's method, and our own script averages over energy, so counts and shares are approximate.", "A shell's centre is the mean energy of the middle 80% of its filled states, over all its element's atoms, and its marks are the means around their 10% and 90% points. Its count includes its share of the bonds, so a formally empty shell has one too.", "What a shell has below the lowest energy that is counted, as in the 2s bands of N, O and F, is left out, so its count can be short.", "Energies are from the valence-band top, and states are counted down to −12 eV, or −17 for Bi 6s. A shell may have gaps between its marks, so its centre is a mean and needn't be a level. Weight in a distant band can pull a mark far out, and the centre too.", "The shares of the highest filled and the lowest empty state are means over any states that are degenerate with them. Those within 0.3 eV can differ, since a flatter band nearby can outweigh that state.", "The rest of the states lies in shells that aren't named, such as most elements' outer s, or in no orbital, as between the atoms. Most metals' empty p shells aren't projected on, so their neighbours' counts and shares take in part of that weight.", "The empty d shell of Sr is projected on for the shares, and not for the counts.", "The d shell of Sr is wide enough to take in part of the neighbours' states, so its weight in the filled states can be too high.", "These states are calculated without spin–orbit coupling, which would split Bi 6p and Pt 5d.", "The remaining notes are on the crystal's structure and ground state.", "With spin–orbit coupling a gap in r²SCAN is usually too narrow, so it needn't be nearer the real one than the gap without.", "The magnetic orders were compared without spin–orbit coupling, which is strong on Pt, and can change which is lowest.", "r²SCAN can choose the wrong magnetic order, or give one to a crystal that really has none."], "caution": "The crystal's structure or ground state is in some doubt; see the notes after the results.", "structure": {"cell": {"a": 11.407, "b": 5.572, "c": 5.001, "beta": 109.95}, "sites": [["Sr", "4i", 0.2662, 0, 0.7908], ["Bi", "2a", 0, 0, 0], ["Pt", "2d", 0, 0.5, 0.5], ["O", "4i", 0.1816, 0, 0.2711], ["O", "8j", 0.0794, 0.2601, 0.7868]], "relaxed_in": "r²SCAN", "starting_structure": "a calculated one from the Alexandria database"}, "values": {"filled_shells": {"Bi 6s": {"electrons_per_atom": 1.1, "centre_eV": -9.22, "lower_mark_eV": -9.9, "upper_mark_eV": -5.0}, "Bi 6p": {"electrons_per_atom": 1.1, "centre_eV": -4.43, "lower_mark_eV": -6.5, "upper_mark_eV": -1.8}, "Pt 5d": {"electrons_per_atom": 7.9, "centre_eV": -2.97, "lower_mark_eV": -6.0, "upper_mark_eV": -0.3}, "O 2p": {"electrons_per_atom": 5.0, "centre_eV": -2.69, "lower_mark_eV": -5.6, "upper_mark_eV": -0.9}}, "shares_within_0.3_eV_of_the_valence_band_top_percent": {"O 2p": 50, "Pt 5d": 45, "Sr 4d": 2, "Bi 6p": 1, "the rest": 2}, "shares_within_0.3_eV_of_the_conduction_band_bottom_percent": {"Pt 5d": 50, "O 2p": 45, "Sr 4d": 2, "Bi 6p": 1, "the rest": 3}, "shares_of_the_highest_filled_state_percent": {"O 2p": 51, "Pt 5d": 46, "Sr 4d": 2, "the rest": 2}, "shares_of_the_lowest_empty_state_percent": {"Pt 5d": 51, "O 2p": 42, "Sr 4d": 3, "Bi 6p": 1, "the rest": 3}}, "ground_state": {"method": "r²SCAN", "program": "our DFT code", "energy_above_hull_meV_per_atom": 61, "magnetic_order": "antiferromagnetic"}, "notes_on_the_results": {"notes": ["The remaining notes are on the crystal's structure and ground state.", "Without a U, the gap in r²SCAN of a compound with moments on an open d shell can be several times too narrow."]}, "run_times": {"this_property": ["Our DFT code, r²SCAN single point with density of states, 2 runs (20 atoms, 100 k-points, 720-point k-mesh for the density of states, spin-polarised): 98 s to 1.7 min each on 16 vCPUs (AMD EPYC).", "Of these, the runs added for the analysis of the shells (methods run: r²SCAN) used 27 vCPU-minutes.", "Of these, the runs added for the analysis of the band edges (methods run: r²SCAN) used 26 vCPU-minutes.", "A calculation may also rest on runs that weren't added for it."]}}